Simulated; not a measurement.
{"formula": "V2AlC", "space_group": "P6_3/mmc", "property": "dilute substitutional solute", "of": {"solute": "Ga"}, "method": {"name": "r²SCAN supercell, relaxed in a fixed cell and corrected for its strain", "program": "dft", "known_error": "In pure non-magnetic metals, plain r²SCAN missed 22 measured heats of solution by 0.13 eV on average and up to 0.5, 32 changes of volume by 0.6 Å³ and up to 3.8, with transition metals' the worst, and 18 bindings with a vacancy by 0.07 eV and up to 0.2, and all three heats at saturation were 0.3 to 0.7 eV too high; no compound was checked."}, "notes": ["One atom of Ga took the place of one of Al or V or C in a supercell of 96 atoms that repeats every 10.0 Å, and the atoms were relaxed in the fixed cell. Each of three unlike sites was calculated.", "No site between the atoms was calculated. Each relaxation kept its starting symmetry, so a lower form with less would have been missed. Zero-point motion and the entropy of vibrations are left out."], "values": {"replaces": "Al", "heat_of_solution_from_its_element_eV": -0.63, "chemical_potential_of_the_replaced_atom_for_that_heat_from_its_element_eV": -0.67, "heat_of_solution_at_saturation_eV": 0.03, "change_of_volume_Å3_per_solute_atom": -0.8}, "structure": {"cell": {"a": 2.885, "c": 13.116}, "sites": [["V", "4f", "1/3", "2/3", 0.5856], ["Al", "2c", "1/3", "2/3", 0.25], ["C", "2a", 0, 0, 0]], "relaxed_in": "r²SCAN", "starting_structure": "a calculated one from the Materials Project"}, "ground_state": {"method": "r²SCAN", "program": "dft", "energy_above_hull_meV_per_atom": 0, "magnetic_order": "none"}, "notes_on_the_results": {"notes": ["Its heat of solution on Al is −0.63 eV, counted from α-Ga (space group Cmce), so dissolving it gives off heat. That is for the growth of the host that favours the solute most, with a chemical potential, counted from the element at 0 K, of −0.67 eV for Al, in equilibrium with solid V₂C from the Materials Project. It would be 2.05 eV on V and 3.83 eV on C, in the growth that favours each. So those differences aren't site preferences. In a growth in which the host is poorest in Al, the Ga prefers the site of Al to that of V by 3.39 eV. In a growth in which the host is poorest in V, the Ga prefers the site of Al to that of V by 2.17 eV. In a growth in which the host is poorest in C, the Ga prefers the site of Al to that of V by 2.98 eV. At saturation the heat on Al is 0.03 eV, with chemical potentials, counted from the elements at 0 K, of −0.15 eV for Ga and −0.16 eV for Al, in equilibrium with solid V₂GaC from the Materials Project. With little or no cost even then, it may dissolve far beyond the dilute limit, or form a compound that isn't listed.", "Relaxing moves the nearest atoms: 6 V by 0.01 Å inwards on average; 6 Al by 0.01 Å outwards on average. By the cell's stress and the host's bulk modulus, each atom of Ga would shrink the crystal by 0.8 Å³, or 7% of a mean atom's volume. No moment was put on the solute."]}, "run_times": {"this_property": ["Choice of a supercell: 2 s on 16 vCPUs (Intel Xeon).", "r²SCAN single point, 3 runs (8 atoms, 2,160 k-points): 7 to 13 s each on 4 vCPUs, summing to 32 s.", "r²SCAN single point, 6 runs (96 atoms): from 63 s (18 k-points, spin-polarised) to 3.0 min (180 k-points) on 16 vCPUs, summing to 12 min.", "r²SCAN relaxation in a fixed cell, 6 runs (96 atoms, 18 k-points): from 40 s to 75 s (both of those: 4 steps) on 16 vCPUs (AMD EPYC), summing to 6.0 min.", "Together these used 4.9 vCPU-hours.", "Its runs, timed or not, include those on the perfect crystal, but not any shared ones behind its elements' energies and its competing phases."]}}